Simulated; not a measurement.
{"property": "core-level binding energies and their shifts (XPS)", "surface": "Si₀.₅Ge₀.₅(100), with OH on each dimer's Si and H on its Ge, on alternate sides of the row", "species": "AlMe2(OiPr) (isopropoxodimethylaluminium), after a reaction on the surface. It has become C5H14AlO2 (with OH from the slab, bonded to the surface's Si). Within the slab 1 Si–O bond opened.", "structure_from": "r²SCAN+rVV10 in our DFT code relaxed it, after a search with a learned potential. That search was for the whole adsorbate and met this product on the way, so other products may lie lower, and the barrier to it wasn't calculated. In that functional it lies at -1.58 eV from the clean slab and the free adsorbate.", "series": ["Core levels of the products of the adsorption of compounds of Al on Si₀.₅Ge₀.₅(100), with OH on each dimer's Si and H on its Ge, on alternate sides of the row, changing the ligands", "Core levels of the products of the adsorption of AlMe2(OiPr) on the hydroxylated (100) faces of Si and Ge, changing the share of Ge", "Core levels of the products of the adsorption of AlMe2(OiPr) on Si₀.₅Ge₀.₅(100), changing how the surface is ended"], "slab": "The slab was cut from the bulk crystal, with 7 atomic layers and an H-capped back. The lowest 2 layers and their H are held. The best arrangements from annealing with the learned potential PET-MAD-S were at most 0.01 eV lower in DFT. Here its cell has 28 Si, 28 Ge, 37 H, 5 O, Al and 5 C in all, on 1.22 nm², which makes 0.82 of the added species per nm². The alloy is one random arrangement, with each layer half Ge and every dimer Si–Ge, whereas Ge gathers at a real face.", "definition": "A binding energy is the energy that takes one electron out of that atom's core shell, with the other electrons relaxed and the nuclei held, as in the main line of an X-ray photoelectron spectrum (XPS). It counts from the clean face's vacuum level, with the substrate's own lines held where they are on the clean face, as spectra are aligned in practice. A measured spectrum counts from the sample's Fermi level, and so lies several eV lower, so it's the distances between the lines here, the substrate's included, that compare with one. A shift is this line less the other, so that a positive one is a higher binding energy. Its initial-state part is the change in the depth of the shell's Kohn–Sham level without a hole, and its final-state part is the rest, which is negative where the hole is better screened. Satellites, multiplets and vibrations are left out.", "method": "Plane-wave PAW DFT in VASP 6.6.1, in r²SCAN, HSE06 and PBEsol, all on that one structure, with a cutoff of 450 eV, real-space projectors, Gaussian smearing of 0.05 eV, a shifted 2×2 mesh, and the Coulomb kernel cut off across the vacuum. The PAW files are Si_GW, Ge_d, H, O, Al_GW and C. Each energy is the difference of two self-consistent total energies, with and without the hole (ΔSCF). The hole is spherical and has no spin, and the rest of the core is frozen. The runs have no spin. The electron leaves the slab. Our own classical correction turns the thin slab, with a hole in every cell, into a thick solid with one hole. It treats the hole as a charge in a layered dielectric (after Komsa and Pasquarello, Phys. Rev. Lett. 110, 095505, 2013), whose permittivity is the slab's own answer to a field in r²SCAN. With a hole the bands' fillings are held, with few or no empty bands, so VASP's warnings of too few bands and of their order are expected. The energy is minimised until a step gains under 3 meV, or for at most 16 steps (twice, if those still gain over 30), in PBEsol from the ground state's orbitals, and then in each other functional from the last one's. That aims at the state which grows out of the ground state, though where the hole pulls an empty level down, electrons can drift into it. Ge's 3d shell is in the valence, so a hole in its 3p shell stands in for one in 3d. HSE06 took one point of that mesh, plus r²SCAN's change from there to the whole mesh. Charges are Bader's, from critic2, and count the hole's own. They're only a rough guide to a shift, since a hole makes its atom's basin swell, and the border between two atoms of one element moves easily. So a species' gain of Bader electrons overstates what the hole draws from the slab, most of all where its atom is bonded to the surface. A bond here is a distance within about 0.4 Å of the sum of two covalent radii. For H that is 0.3 Å, so a line's fragment may be named without an H that bridges to the surface.", "scale": "The calculation gives only differences, so each functional is made to match one measured line of each element, which no shift depends on: Al 2p3/2 at 72.7 eV from the Fermi level in aluminium (as given by Preobrajenski et al., 2021), with HSE06 made to match r²SCAN on AlCl3 gas instead; O 1s at 539.9 eV in H2O gas (as given by Ozaki et al., 2016); C 1s at 290.84 eV in CH4 gas (as given by Wang and Chong, 2025); Si 2p3/2 at 107.1 eV in SiH4 gas (our estimate from the 107.3 eV that Ozaki et al., 2016 give for Si 2p, which we take for the doublet's centre); Ge 3d5/2 at 36.85 eV in GeH4 gas (our estimate from the unresolved doublet's 36.9 eV in Perry and Jolly, 1973, on a later calibration). ", "known_errors": "Our lab check was on bare and ended faces of Si, Ge, diamond and SiC, small organic molecules on Si and Ge, and bare III–V faces. r²SCAN missed 31 measured shifts between two lines of one element in one sample by 0.12 eV on average, or 25% of their mean size (HSE06 by 0.12 eV and PBEsol by 0.14 eV), and by 0.6 at most, and had the right sign in 24 of the 25 of 0.2 eV or more. It missed 6 distances between lines of unlike elements by 0.17 eV on average, or 0.06% (HSE06 by 0.16 eV and PBEsol by 0.24 eV), and by 0.3 at most. In a change of those from one species or surface to another it missed by 0.23 eV, or 25% of the changes' mean size. That met our own marks. It had no case like this one, with such a species on this sort of substrate, so these values' errors may be larger. The scale of Al is set in a metallic crystal, and carries over to other materials less well. On such scales r²SCAN's binding energies of gases were off from measurements by -0.1 to +0.1 eV for Sn, -1.2 to -0.3 eV for Ti, -1.1 to -0.3 eV for Cr, +0.3 to +0.4 eV for Fe and +0.2 to +0.9 eV for Co (at most 0.3%), and no other element was tested. A distance between such a line and another element's has that error too, and shifts between like compounds should be surer. On the molecules by which we chose the PAW files, r²SCAN's shifts differed on average from those of all-electron PySCF, whose whole core relaxes, by 0.15 eV for Al (6%; 6 molecules; 0.09 eV in the final-state part alone), 0.03 eV for O (2%; 8 molecules; 0.05 eV in the final-state part alone), 0.05 eV for C (1%; 10 molecules; 0.03 eV in the final-state part alone), 0.18 eV for Si (7%; 6 molecules; 0.11 eV in the final-state part alone) and 0.04 eV for Ge (1%; 5 molecules; 0.10 eV in the final-state part alone). In tests on a few insulators and semiconductors, a line moved by 0.03 eV on average and 0.16 at most with the holes twice as far apart, at the same coverage (21 holes, in PBEsol); by 0.03 eV on average and 0.10 at most with a thicker slab (9 holes, in PBEsol); by 0.01 eV on average and 0.08 at most with a finer k-mesh (15 holes, in PBEsol); by 0.03 eV on average and 0.13 at most with a cutoff of 600 eV and exact projectors (9 holes, in r²SCAN). Between our thin slabs of one compound, the distance of the substrate's own lines from each other varies by up to about 0.4 eV (0.7 in SrTiO₃). No shift of a surface species from a free molecule was checked against measurements, and such a one also has the error of the face's vacuum level. The lines are for this coverage, and include the field of the species in the other cells. In three PBEsol tests outside metals, a quarter of the coverage moved a line by 0.14 to 0.37 eV, or 14 to 27% of the species' change to the vacuum level. A line also depends on its structure: bonds 0.02 Å shorter moved one molecule's Hf 4f by 0.22 eV.", "substrate": {"about": "Its own lines are of a hole on one atom near the clean slab's middle, which is only 6 Å under its outermost atoms, moved by their initial-state shifts to the mean of that element's atoms there.", "binding_energy_eV": {"Si 2p3/2": {"r²SCAN": 103.64, "HSE06": 103.74, "PBEsol": 103.76}, "Ge 3d5/2": {"r²SCAN": 33.32, "HSE06": 33.42, "PBEsol": 33.37}}, "standard_deviation_of_those_atoms'_levels_in_r²SCAN_eV": {"Si": 0.15, "Ge": 0.1}, "electronic_permittivity_in_the_slab's_middle_in_r²SCAN": 12.1, "change_of_the_vacuum_level_from_the_clean_face's_in_r²SCAN_eV": 0.35}, "lines": [{"line": "Al 2p3/2", "atom": "Al1", "which_is": "Al in C5H13AlO, bonded to 2 C and O, and to O of the surface", "atoms_like_it_with_itself": 1, "bond_lengths_ang": {"C": [1.96, 1.98], "O": [1.98], "surface O": [1.77]}, "height_over_the_clean_face's_outermost_heavy_atom_ang": 1.6, "binding_energy_eV": {"r²SCAN": 77.65, "HSE06": 77.59, "PBEsol": 77.53}, "shifts": [{"from": "free AlMe2(OiPr)'s Al bonded to O and 2 C", "eV": {"r²SCAN": -1.79, "HSE06": -1.84, "PBEsol": -1.85}, "initial-state_part_in_r²SCAN_eV": -0.39, "final-state_part_in_r²SCAN_eV": -1.4}], "in_r²SCAN": {"bader_charge_without_and_with_the_hole_e": [2.37, 2.56], "species'_gain_of_bader_electrons_with_the_hole": 0.23, "correction_for_the_hole's_images_already_included_eV": 3.06}}, {"line": "O 1s", "atom": "O2", "which_is": "O in C5H13AlO, bonded to C and Al, and to Si of the surface", "atoms_like_it_with_itself": 1, "bond_lengths_ang": {"C": [1.5], "Al": [1.98], "surface Si": [1.73]}, "height_over_the_clean_face's_outermost_heavy_atom_ang": 0.2, "binding_energy_eV": {"r²SCAN": 536.99, "HSE06": 536.96, "PBEsol": 536.99}, "shifts": [{"from": "free AlMe2(OiPr)'s O bonded to C and Al", "eV": {"r²SCAN": 0.19, "HSE06": 0.21, "PBEsol": 0.07}, "initial-state_part_in_r²SCAN_eV": 2.23, "final-state_part_in_r²SCAN_eV": -2.04}], "in_r²SCAN": {"bader_charge_without_and_with_the_hole_e": [-1.45, -0.88], "species'_gain_of_bader_electrons_with_the_hole": 0.21, "correction_for_the_hole's_images_already_included_eV": 2.72}}, {"line": "C 1s", "atom": "C3", "which_is": "C in C5H13AlO, bonded to H, O and 2 C", "atoms_like_it_with_itself": 1, "bond_lengths_ang": {"H": [1.09], "O": [1.5], "C": [1.51, 1.51]}, "height_over_the_clean_face's_outermost_heavy_atom_ang": 0.7, "doubt": "Its energy was slow to settle, probably as electrons drifted into a level that the hole pulls down. So every functional's value may include some or all of that transfer, and a measured line may be split, or lie higher. ", "binding_energy_eV": {"r²SCAN": 291.03, "HSE06": 291.12, "PBEsol": 290.95}, "shifts": [{"from": "free AlMe2(OiPr)'s C bonded to H, O and 2 C", "eV": {"r²SCAN": -0.87, "HSE06": -0.81, "PBEsol": -0.99}, "initial-state_part_in_r²SCAN_eV": 0.82, "final-state_part_in_r²SCAN_eV": -1.69}], "in_r²SCAN": {"bader_charge_without_and_with_the_hole_e": [0.37, -0.65], "species'_gain_of_bader_electrons_with_the_hole": 0.2, "correction_for_the_hole's_images_already_included_eV": 2.82}}, {"line": "C 1s", "atom": "C4", "which_is": "C in C5H13AlO, bonded to 3 H and Al", "atoms_like_it_with_itself": 2, "bond_lengths_ang": {"H": [1.09, 1.09, 1.1], "Al": [1.96]}, "height_over_the_clean_face's_outermost_heavy_atom_ang": 3.1, "binding_energy_eV": {"r²SCAN": 287.81, "HSE06": 287.84, "PBEsol": 287.91}, "shifts": [{"from": "free AlMe2(OiPr)'s C bonded to 3 H and Al", "eV": {"r²SCAN": -1.76, "HSE06": -1.77, "PBEsol": -1.77}, "initial-state_part_in_r²SCAN_eV": -0.64, "final-state_part_in_r²SCAN_eV": -1.12}], "in_r²SCAN": {"bader_charge_without_and_with_the_hole_e": [-0.7, -1.34], "species'_gain_of_bader_electrons_with_the_hole": 0.12, "range_of_the_like_atoms'_initial-state_shifts_from_this_one_eV": [0.0, 0.32], "correction_for_the_hole's_images_already_included_eV": 3.34}}, {"line": "C 1s", "atom": "C5", "which_is": "C in C5H13AlO, bonded to 3 H and C", "atoms_like_it_with_itself": 2, "bond_lengths_ang": {"H": [1.09, 1.09, 1.09], "C": [1.51]}, "height_over_the_clean_face's_outermost_heavy_atom_ang": 0.4, "binding_energy_eV": {"r²SCAN": 288.97, "HSE06": 288.98, "PBEsol": 288.89}, "shifts": [{"from": "free AlMe2(OiPr)'s C bonded to 3 H and C", "eV": {"r²SCAN": -1.33, "HSE06": -1.32, "PBEsol": -1.43}, "initial-state_part_in_r²SCAN_eV": 0.41, "final-state_part_in_r²SCAN_eV": -1.74}], "in_r²SCAN": {"bader_charge_without_and_with_the_hole_e": [0.03, -1.12], "species'_gain_of_bader_electrons_with_the_hole": 0.13, "range_of_the_like_atoms'_initial-state_shifts_from_this_one_eV": [0.0, 0.05], "correction_for_the_hole's_images_already_included_eV": 2.76}}, {"line": "Si 2p3/2", "atom": "Si6", "which_is": "surface Si bonded to Si and 2 Ge, and to O of the species", "atoms_like_it_with_itself": 1, "bond_lengths_ang": {"Si": [2.39], "Ge": [2.4, 2.46], "species O": [1.73]}, "height_over_the_clean_face's_outermost_heavy_atom_ang": -1.5, "binding_energy_eV": {"r²SCAN": 104.81, "HSE06": 104.93, "PBEsol": 104.82}, "shifts": [{"from": "the substrate's own line", "eV": {"r²SCAN": 1.17, "HSE06": 1.19, "PBEsol": 1.06}, "initial-state_part_in_r²SCAN_eV": 0.93, "final-state_part_in_r²SCAN_eV": 0.24}], "in_r²SCAN": {"bader_charge_without_and_with_the_hole_e": [0.9, 0.11], "correction_for_the_hole's_images_already_included_eV": 2.44}}, {"line": "O 1s", "atom": "O7", "which_is": "surface O bonded to H, and to Al of the species", "atoms_like_it_with_itself": 1, "bond_lengths_ang": {"H": [0.96], "species Al": [1.77]}, "hydrogen_bonds": ["accepted from O, 1.75 Å from the H"], "height_over_the_clean_face's_outermost_heavy_atom_ang": 1.0, "binding_energy_eV": {"r²SCAN": 535.65, "HSE06": 535.58, "PBEsol": 535.65}, "in_r²SCAN": {"bader_charge_without_and_with_the_hole_e": [-1.44, -0.9], "correction_for_the_hole's_images_already_included_eV": 2.87}}], "agreement_of_the_functionals": {"shifts_whose_sign_they_agree_on": 5, "shifts_whose_sign_they_disagree_on": 0, "other_shifts_within_0.1_eV_of_zero_in_one_or_more": 1, "their_mean_span": "0.10 eV, or 9% of the shifts' mean size"}, "clean_face's_top_atoms'_binding_energies_in_r²SCAN_eV": ["O bonded to H and Si, 0.0 Å deep: 536.54", "Si bonded to O and 3 Ge, 1.5 Å deep: 104.56", "Si bonded to O, Si and 2 Ge, 1.6 Å deep: 104.53", "Si bonded to O, 2 Si and Ge, 1.6 Å deep: 104.51"], "structure": {"about": "In Å, with z along the outward normal. The atoms with lines are numbered, and the rest of the species and the slab's nearest atoms follow.", "cell_ang": [[11.067, 0.0, 0.0], [0.0, 11.067, 0.0], [0.0, 0.0, 25.0]], "atoms": ["Al1 0.00 0.00 0.00", "O2 0.62 -1.20 -1.45", "C3 1.54 -2.26 -0.91", "C4 1.31 -0.11 1.46", "C5 2.96 -1.89 -1.24", "Si6 0.25 -1.01 -3.13", "O7 0.08 1.63 -0.69", "C -1.82 -0.74 0.23", "H -2.08 -1.35 -0.64", "H -2.60 0.03 0.34", "H -1.90 -1.40 1.11", "H 1.10 0.72 2.13", "H 2.35 0.01 1.14", "H 1.26 -1.02 2.07", "C 1.09 -3.63 -1.36", "H 3.65 -2.55 -0.70", "H 3.18 -0.87 -0.94", "H 3.17 -2.00 -2.30", "H 1.39 -2.18 0.17", "H 0.04 -3.78 -1.15", "H 1.28 -3.79 -2.42", "H 1.66 -4.39 -0.82", "H -0.77 1.96 -0.96", "H 0.83 3.17 -1.05", "H 7.04 -1.28 -1.09", "H -2.13 -4.12 -1.72", "H 3.81 -4.63 -1.74", "Si -0.61 -2.84 -4.38", "Ge 2.12 -0.13 -4.36", "H 3.51 1.42 -1.73", "Ge -1.54 0.67 -3.25", "H -2.16 1.03 -1.90", "O 1.08 3.96 -1.59", "O 6.35 -1.57 -1.70", "Si 5.07 -3.04 -4.38", "Si 2.29 -5.80 -4.44", "Ge 4.15 -4.92 -3.20", "Ge -2.47 -3.75 -3.17", "Si 0.84 -4.32 -5.63", "Si 1.38 3.51 -3.14", "Ge 3.62 -1.59 -5.66", "Si 6.84 -2.03 -3.22", "Ge 3.09 1.76 -3.17"]}, "run_times": ["the ground state of a slab in VASP, in PBEsol and then r²SCAN, with its answer to a field (104 atoms): 1,303 s on 16 vCPUs (AMD EPYC).", "the ground state of a slab in VASP, in PBEsol and then r²SCAN and then HSE06 (104 atoms): 1,740 s on 16 vCPUs (AMD EPYC).", "a core hole of a slab in VASP, in PBEsol and then r²SCAN, 7 runs (104 atoms): 514 to 1,832 s each on 16 vCPUs (AMD EPYC, Intel Xeon).", "a core hole of a slab in VASP, in PBEsol and then r²SCAN and then HSE06, 7 runs (104 atoms): 832 to 1,397 s each on 16 vCPUs (AMD EPYC, Intel Xeon)."]}